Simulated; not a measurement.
{"formula": "Rb3Ho2TmTe6", "space_group": "C2/m", "property": "band gap", "method": {"name": "HSE06, without phonons or spin–orbit coupling", "program": "our DFT code", "known_error": "In our tests on six semiconductors with 4f electrons in the core, HSE06's gap was narrower than the measured one, mostly an edge of absorption, by 0.35 eV on average and by up to 0.6."}, "notes": ["Spin–orbit coupling, which is left out, may narrow this gap.", "In our tests on 257 tellurides, it took 0.2 eV off the gap in the median, and up to 0.6.", "HSE06's band edges were sought on its k-mesh, at points where the ground state's bands lie at or near their edges, and where its own levels pointed to a narrower gap. So a place that symmetry doesn't fix is usually taken from those bands, and is only rough.", "Real 4f levels can lie within the gap, and absorb light below it.", "The gap with spin–orbit coupling isn't calculated, since our PAW files with 4f electrons in the core are only scalar-relativistic.", "Coordinates of k are in the reciprocal axes of the conventional cell.", "The remaining notes are on the crystal's structure and ground state.", "Ho and Tm are calculated as trivalent, with their 4f electrons held in the core, so those moments and levels are left out. Their PAW files are pslibrary's, regenerated with an added f projector that was set by agreement with VASP.", "Tm's empty 4f level may really lie below the conduction band, and narrow the gap."], "values": {"band_gap_eV": 1.97, "gap_type": "indirect", "valence_top_at": "Γ", "conduction_bottom_at": "zone-boundary point k = (0.5, 0.5, −0.5)", "least_direct_gap_eV": 2.67, "least_direct_gap_at": "near k = (0, 0.85, 0)", "band_gap_with_spin_orbit_eV": null}, "structure": {"cell": {"a": 7.706, "b": 13.347, "c": 8.811, "beta": 106.95}, "sites": [["Rb", "2a", 0, 0, 0], ["Rb", "4g", 0, 0.3326, 0], ["Ho", "4h", 0, 0.1666, 0.5], ["Tm", "2d", 0, 0.5, 0.5], ["Te", "4i", 0.2354, 0, 0.7003], ["Te", "8j", 0.2324, 0.3343, 0.7]], "relaxed_in": "r²SCAN+rVV10", "starting_structure": "a calculated one from the Alexandria database"}, "ground_state": {"method": "r²SCAN+rVV10", "program": "our DFT code", "energy_above_hull_meV_per_atom": 0, "band_gap_eV": 1.6, "magnetic_order_without_4f_moments": "none"}, "run_times": {"this_property": ["Our DFT code, HSE06 single point with band energies (12 atoms, 3×3×3 k-mesh, bands at 7 k-points): 6.7 min on 16 vCPUs (Intel Xeon)."]}}